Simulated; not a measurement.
{"formula": "La2BiN", "space_group": "P4/nmm", "property": "Seebeck coefficient against doping and temperature", "of": {"carriers": "electrons"}, "method": {"name": "Boltzmann equation at a constant relaxation time, on HSE06's bands with spin–orbit coupling, as our own script fitted them to its levels and r²SCAN's", "program": "The DFT code and BoltzTraP2 26.3.1", "known_error": "In our tests on five undoped semimetals at 300 K, it had the wrong sign in two, and missed the measured coefficients by 8 to 79 μV/K, while it gave another, Fe₂VAl, a false gap of about 1 eV. In later tests with the DFT code on ScAs and WSi₂, whose bands overlap by over 1 eV, it had the right signs, and missed their small coefficients by up to 7 μV/K. Our only test on a doped crystal whose bands overlap by over 0.1 eV in r²SCAN was Cu₃SbSe₄, which is really a semiconductor, and there it missed measured coefficients by up to 370 μV/K."}, "notes": ["BoltzTraP2 interpolated the bands from 407 k-points that symmetry leaves distinct, and misses further points near the edges by about 5 meV.", "Each mass is that of one parabolic band with as many electrons and the same conductivity or Seebeck coefficient. Those are of the electrons alone, and count the undoped crystal's own among them.", "While one sign of carrier conducts, the coefficient depends on how the relaxation time changes with energy, and not on its length. The second set of values has scattering in proportion to the density of states, which in doped crystals missed measurements by more, nearly always falling short, and sometimes had the wrong sign. Among undoped semimetals it had the measured sign in CoSi, NbP, NbAs, TaAs and ScAs, but on r²SCAN's bands not in Fe₂VAl.", "Doping only moves the Fermi level in the static crystal's bands, which is crude at 10²¹ per cm³. Phonon drag and polarons are left out, and whether the crystal can be so doped or so heated isn't calculated."], "caution": "Some of these results are doubtful; see the notes after them.", "structure": {"origin_choice": 2, "cell": {"a": 4.81, "c": 9.498}, "sites": [["La", "2a", 0.75, 0.25, 0], ["La", "2c", 0.25, 0.25, 0.3269], ["Bi", "2c", 0.25, 0.25, 0.6995], ["N", "2c", 0.25, 0.25, 0.0884]], "relaxed_in": "r²SCAN+rVV10", "starting_structure": "a calculated one from the Materials Project"}, "values": {"net_doping_per_cm3": [1e+18, 1e+19, 1e+20, 1e+21], "seebeck_coefficient_microvolt_per_K": {"300 K": [-18, -19, -25, -21], "600 K": [-24, -26, -42, -41], "900 K": [-14, -17, -38, -63]}, "seebeck_coefficient_with_scattering_by_density_of_states_microvolt_per_K": {"300 K": [11, 12, 6, -21], "600 K": [0, 0, -5, -33], "900 K": [-9, -10, -16, -39]}, "seebeck_coefficient_by_axis_microvolt_per_K": {"a": {"300 K": [-40, -39, -36, -21], "600 K": [-55, -56, -66, -43], "900 K": [-48, -50, -68, -64]}, "c": {"300 K": [54, 54, 40, 32], "600 K": [74, 74, 70, 26], "900 K": [98, 98, 97, -6]}}, "conductivity_over_relaxation_time_1e18_per_ohm_m_s": {"300 K": [15, 15, 17, 48], "600 K": [17, 17, 19, 49], "900 K": [20, 20, 21, 50]}, "conductivity_over_relaxation_time_by_axis_1e18_per_ohm_m_s": {"a": {"300 K": [18, 18, 22, 70], "600 K": [19, 19, 23, 71], "900 K": [23, 24, 26, 72]}, "c": {"300 K": [10, 10, 7.5, 2.4], "600 K": [12, 12, 9.7, 3.5], "900 K": [14, 14, 12, 4.8]}}, "undoped_seebeck_coefficient_microvolt_per_K": {"300 K": -18, "600 K": -24, "900 K": -14}, "undoped_seebeck_coefficient_with_scattering_by_density_of_states_microvolt_per_K": {"300 K": 11, "600 K": 0, "900 K": -9}, "undoped_seebeck_coefficient_by_axis_microvolt_per_K": {"a": {"300 K": -40, "600 K": -54, "900 K": -47}, "c": {"300 K": 53, "600 K": 74, "900 K": 98}}, "undoped_conductivity_over_relaxation_time_1e18_per_ohm_m_s": {"300 K": 15, "600 K": 17, "900 K": 20}, "undoped_conductivity_over_relaxation_time_by_axis_1e18_per_ohm_m_s": {"a": {"300 K": 17, "600 K": 19, "900 K": 23}, "c": {"300 K": 10, "600 K": 12, "900 K": 14}}, "undoped_carriers_of_each_sign_per_cm3": {"300 K": 6.4e+19, "600 K": 9.3e+19, "900 K": 1.4e+20}, "fermi_level_above_the_conduction_band_bottom_eV": {"300 K": [0.08, 0.09, 0.13, 0.4], "600 K": [0.08, 0.08, 0.12, 0.4], "900 K": [0.07, 0.08, 0.11, 0.4]}, "conductivity_mass_in_electron_masses": {"300 K": [0.25, 0.26, 0.3, 0.59], "600 K": [0.32, 0.32, 0.35, 0.58], "900 K": [0.38, 0.39, 0.4, 0.57]}, "seebeck_mass_in_electron_masses": {"300 K": [0.6, 0.61, 0.67, 0.68], "600 K": [0.67, 0.67, 0.69, 0.71], "900 K": [0.69, 0.69, 0.7, 0.76]}, "highest_power_factor_over_relaxation_time_1e10_W_per_m_K2_s": {"300 K": 3.9, "600 K": 8.5, "900 K": 19}, "doping_at_that_power_factor_per_cm3": {"300 K": 4e+20, "600 K": 4e+20, "900 K": 1e+21}, "seebeck_coefficient_at_that_power_factor_microvolt_per_K": {"300 K": -39, "600 K": -54, "900 K": -63}, "overlap_of_these_bands_eV": 0.19}, "ground_state": {"method": "r²SCAN+rVV10", "program": "dft", "energy_above_hull_meV_per_atom": 0, "magnetic_order": "none"}, "notes_on_the_results": {"notes": ["The bands are r²SCAN's, corrected by a fit to HSE06's own levels at 93 k-points. Near the edges the fit misses a point that is left out of it by about 20 meV, on average.", "The bands have an overlap of 0.19 eV, against an overlap of 0.20 eV in r²SCAN with spin–orbit coupling. A narrow gap or an overlap can change much with the method, and these results with it. HSE06 was made self-consistent on a thin k-mesh, which can widen a narrow gap by about 0.05 eV. HSE06 places f bands only roughly, so these results would be unreliable if the narrow f bands of La lay near a band edge, which this calculation doesn't tell.", "Within 0.3 eV of their bottom, the conduction bands have minima at a point near k = (0.05, 0.04, 0.5) (4 valleys) and at a point near k = (0, 0, 0.31) (2 valleys, 0.05 eV higher). Here k is in the reciprocal axes of the conventional cell. Near the valence band's top the fit misses one of HSE06's own levels by 37 meV. Near the conduction band's bottom the fit misses one of HSE06's own levels by 42 meV, so a valley there may be only the fit's, and the electrons' masses and coefficients may be well off. Valleys with a barrier of under 15 meV between them count as one.", "If the real crystal has a gap, even HSE06 may leave it too narrow or closed, since the structure was relaxed without one, which can move the bonds that set it.", "The undoped crystal's own electrons and holes change the coefficient by 10 μV/K or more up to 10²⁰ per cm³ at 300 K, up to 10²⁰ at 600 K and up to 10²⁰ at 900 K, and the second set's often at heavier doping and lower temperature too. Those values hang on the overlap, and on giving electrons and holes the same relaxation time.", "The undoped values hang on the overlap, and the coefficient above all on the assumption that electrons and holes have the same relaxation time. At 300 K the two sets disagree even in its sign, so the bands alone don't settle it.", "The values without an axis are for grains of all orientations side by side. It can conduct under 5% as well along c as it does at best, so the coefficient there is of little use, and a few carriers of the other sign can set it.", "The highest power factor is sought among the dopings of 10¹⁷ to 10²¹ per cm³ that give the coefficient the carriers' own sign, and leave the Fermi level within 0.5 eV of the overlap. At 900 K it is still rising at one of those limits. At 300, 600 and 900 K its coefficient is under 100 μV/K in size, so the carriers' own conduction of heat would leave a poor thermoelectric.", "The remaining notes are on the crystal's structure and ground state.", "The ground state's bands, in r²SCAN+rVV10, touch or overlap only slightly, and that functional can close a real gap.", "Spin–orbit coupling takes the ground state's density of states at the Fermi level from 0.06 to 0.10 per eV per atom."]}, "run_times": {"this_property": ["r²SCAN single point, 2 runs (8 atoms): 9 s (75 k-points) and 12 s (400 k-points) on 4 vCPUs (AMD EPYC).", "r²SCAN single point with band energies, 2 runs (8 atoms, 192 k-points): 7 s (bands at 121 k-points) and 19 s (bands at 327 k-points) on 16 vCPUs (AMD EPYC).", "r²SCAN single point with band energies (8 atoms, 192 k-points, bands at 13 k-points): 14 s on 4 vCPUs (AMD EPYC).", "r²SCAN+SOC single point with band energies, 7 runs (8 atoms, 216 k-points): from 13 s (bands at 6 k-points) to 36 s (bands at 127 k-points) on 16 vCPUs (AMD EPYC), summing to 3.1 min.", "Gaussian-process model of a hybrid's correction to the bands, 5 runs: 2 to 3 s each on 4 vCPUs (AMD EPYC), summing to 11 s.", "HSE06+SOC single point with band energies, 4 runs (8 atoms, 18 k-points, light settings): from 98 s (bands at 20 k-points) to 2.1 min (bands at 27 k-points) on 16 vCPUs (AMD EPYC), summing to 7.4 min.", "BoltzTraP2, band interpolation and Boltzmann transport (8 atoms, 7 bands, 407 irreducible k-points): 10 s on 4 vCPUs (AMD EPYC).", "BoltzTraP2, band interpolation and search for valleys (8 atoms, 7 bands, 407 irreducible k-points): 12 s on 4 vCPUs (AMD EPYC).", "Together these used 3.0 vCPU-hours."]}}